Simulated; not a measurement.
{"formula": "Dy2RuB6", "space_group": "Pbam", "property": "surface energy and work function", "of": {"face": "(0 1 0)", "terminations": ["B, with DyB at 0.18 Å, Dy at 0.69 Å and RuB at 1.32 Å beneath it as cut", "B, with B at 0.71 Å, B at 1.13 Å, DyB at 1.31 Å, Dy at 1.82 Å and Ru at 2.41 Å beneath it as cut"]}, "method": {"name": "r²SCAN on a slab", "program": "our DFT code", "known_error": "In our r²SCAN tests, work functions were 0.2 eV too low on average and up to 0.7 (37 faces of 16 crystals), and five elements' mean surface energies within 21% of measurement; compounds' are untested."}, "notes": ["The surface stress is rough: in our test on one face of a metal, it went from 0.8 to 1.9 N/m with the mesh and the thickness.", "The cut breaks 41.9 Dy–B (2.63 to 2.78 Å), 9.0 B–B (1.79 to 1.84 Å), 9.0 Dy–Dy (3.10 to 3.46 Å) and 6.0 Dy–Ru (3.06 Å) bonds per nm², for the two new faces together.", "The slab's two sides differ, so its energy and stress are their means, and any pair of numbers is in the order of the terminations.", "The slab is bare and stoichiometric. A learned potential (PET-OMat) chose its cut and starting positions, from which r²SCAN relaxed it, with its middle held. A reconstruction may have been missed, and no other thickness was tried.", "The remaining notes are on the crystal's structure and ground state.", "Dy is calculated as trivalent, with its 4f electrons held in the core, so their moment and levels are left out. Its PAW file is pslibrary's, regenerated with an added f projector that was set by agreement with VASP."], "structure": {"cell": {"a": 9.131, "b": 11.492, "c": 3.658}, "sites": [["Dy", "4g", 0.0561, 0.1272, 0], ["Dy", "4g", 0.1771, 0.414, 0], ["Ru", "4g", 0.1378, 0.6788, 0], ["B", "4h", 0.0159, 0.2871, 0.5], ["B", "4h", 0.0539, 0.5674, 0.5], ["B", "4h", 0.1116, 0.9692, 0.5], ["B", "4h", 0.1323, 0.8143, 0.5], ["B", "4h", 0.2096, 0.2332, 0.5], ["B", "4h", 0.2472, 0.5801, 0.5]], "relaxed_in": "r²SCAN", "starting_structure": "a calculated one from the Materials Project", "slab": {"atoms": 36, "thickness_A": 11.5, "surface_cell": {"a": 3.66, "b": 9.13, "gamma": 90.0}}}, "values": {"mean_surface_energy_J_per_m2": 2.85, "work_function_eV": [3.67, 4.62], "mean_tensile_surface_stress_averaged_over_directions_N_per_m": 1.8, "outer_atoms_move_out_from_slab_middle_A": [{"B": -0.12}, {"B": -0.34}]}, "ground_state": {"method": "r²SCAN", "program": "our DFT code", "energy_above_hull_meV_per_atom": 0, "magnetic_order_without_4f_moments": "none"}, "notes_on_the_results": {"notes": ["Relaxing forms new B–B bonds of 1.58 Å in place of severed ones."]}, "run_times": {"this_property": ["The learned potential PET-OMat, first guess at the structure, which DFT may not use (36 atoms): 13 s on 4 vCPUs (AMD EPYC).", "The learned potential PET-OMat, screening and relaxations of candidate slabs, 4 runs: from 62 s (at most 112 atoms, 1 face) to 6.2 min (at most 200 atoms, 7 faces) on 16 vCPUs, summing to 14 min.", "Our DFT code, r²SCAN relaxation in a fixed cell, 3 runs (cell with vacuum): from 75 s (36 atoms, 40 k-points, 7 steps) to 4.5 min (180 atoms, 8 k-points, 7 steps) on 16 vCPUs, summing to 7.1 min.", "Our DFT code, r²SCAN single point, 6 runs: from 30 s (36 atoms, 540 k-points) to 4.7 min (180 atoms, 18 k-points, cell with vacuum) on 16 vCPUs, summing to 16 min.", "Together these used 9.8 vCPU-hours.", "These runs were for 3 cuts of its faces together."]}}